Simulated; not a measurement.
{"material": "amorphous SiO₂/largely crystalline HfO₂ with an oxide layer of 50% La and 50% Nb", "family": "dipole layers between amorphous silica and largely crystalline hafnia", "design": {"dopant": "La", "codopant": "Nb", "share": 50}, "added_cations_1e14_per_cm2": {"La": 3.63, "Nb": 3.63}, "method": "Learned potentials made this structure. NEP89 quenched the two films, and PET-MAD relaxed them, and then, with every mass set to 25 u, melted the middle of the stack at 5000 K, held it at 3200 K for 4.5 ps, cooled it to 1400 K in 9 ps and then to 100 K, and relaxed it. r²SCAN at 500 eV (PAW, Γ point, dipole correction) then relaxed it for up to 12 steps, towards 0.12 eV/Å. Atoms tagged 0 stayed where the potentials put them, and those tagged 2 moved as one body. The undoped stacks' and crystalline oxides' values were calculated beforehand in the DFT code, with the same PAW files. A threshold shift is the vacuum step of a blank, which is the same stack with a layer of HfO₂, less this stack's.", "check_against_measurements": "This method missed its check: for six elements, differences between mean shifts were 0.32 V off, where 0.25 was allowed and predicting no change gives 0.44. That supports a large change's direction, and not its size. The other quantities are unchecked. No measured shift was compared for Nb.", "limits": "There is no silicon channel, gate metal or fixed charge, and the layer was put at the interface by hand. The potentials have no explicit long-range electrostatics. PET-MAD's energies favour large dipoles more than r²SCAN's do, so it probably exaggerates differences between layers. The slab's free faces can set its gap. The melt's height is fixed by an assumed volume for each oxide, which the added thickness mostly repeats.", "note": "This is one small glass. Its step scatters from glass to glass by 0.6 to 1.2 V, depending on the layer, so only the mean of many is a prediction. A state's shares are as the DFT code divides it among the atoms, and another division would give other shares.", "zero_of_the_shifts": "The blank only adds HfO₂ to HfO₂, which should shift nothing, yet its vacuum step lies 0.26 ± 0.05 V from that of the stack with no layer, for an unknown cause. So the zero of these shifts is unsure by about that much, and those from the blank were mostly more negative than the measured ones.", "threshold_shift_of_all_cells_V": {"mean": -0.347, "standard_error": 0.067, "cells": 127, "mean_from_the_stack_with_no_layer": -0.077}, "r2SCAN": {"vacuum_step_hafnia_less_silica_eV": -1.593, "slab_gap_eV": 3.64, "highest_filled_state_shares": {"O": 0.93, "Si": 0.01, "Hf": 0.02, "La": 0.03, "Nb": 0.01}, "lowest_empty_state_shares": {"O": 0.3, "Si": 0.02, "Hf": 0.01, "La": 0.01, "Nb": 0.66}, "threshold_shift_V": 0.422, "largest_force_left_eV_per_angstrom": 0.264, "dopants": {"La": {"effective_coordination_number": 4.62, "oxygen_bond_angstrom": 2.381, "share_of_its_oxygens_on_Si": 0.38, "share_of_its_oxygens_on_Hf": 0.44}, "Nb": {"effective_coordination_number": 4.66, "oxygen_bond_angstrom": 1.923, "share_of_its_oxygens_on_Si": 0.15, "share_of_its_oxygens_on_Hf": 0.6}}, "Si_O_Si_bridges": 44, "oxygens_on_one_Si": 8, "O_O_bonds": 0}, "structure_from_the_learned_potentials": {"cell_angstrom": [10.5, 10.5, 30.0], "elements": "O O O O O Si Si O O O O O O O Si O O Si O O O Si Si Si Si O O Si O O O Si O Si O O O O O O O Si O O O Si O Si O O Si Si O O Si O Si O O Si Si O O O Si O Si O O Si O Si Hf Hf Hf Hf Hf O O O O Hf O O Hf O Hf Hf Hf O O O O Hf O Hf O O O O O O O O O O O O O O O Hf Hf O Hf O Hf O O O Hf O Hf O O O O Hf O Hf O Hf Hf Hf O O O O O O O O O Hf La O La O O O O O Nb O Nb O O O O La O La Nb O O Nb O O", "tags": "111011110011111000011110100010110000011011011000010000010010110001100001212121212122212122111222111222212211211212212212111122111111212212212211111111111111111111111111", "positions_angstrom": [[0.56, 6.194, 11.834], [2.224, 7.886, 10.746], [2.026, 4.566, 10.26], [6.349, 4.383, 5.933], [6.995, 8.984, 9.485], [1.265, 7.665, 12.035], [1.467, 4.812, 11.769], [5.681, 5.664, 12.287], [3.03, 7.819, 6.285], [0.044, 4.913, 8.663], [10.416, 0.197, 10.235], [0.579, 3.573, 12.389], [8.389, 10.011, 11.745], [7.85, 5.015, 11.008], [3.579, 1.04, 11.244], [4.617, 9.996, 6.454], [5.6, 1.878, 5.939], [1.66, 4.864, 8.72], [2.139, 3.711, 7.687], [1.241, 4.979, 14.959], [7.451, 7.552, 11.681], [7.854, 3.398, 10.897], [2.494, 9.02, 9.612], [7.954, 4.515, 6.197], [6.742, 6.17, 11.145], [3.749, 8.804, 8.634], [10.024, 2.492, 7.619], [2.183, 3.877, 6.066], [6.518, 2.855, 10.136], [4.959, 3.397, 8.012], [0.269, 8.935, 12.257], [1.097, 2.12, 12.969], [3.728, 3.622, 5.637], [8.817, 10.15, 6.333], [9.662, 0.844, 5.602], [1.021, 2.878, 5.471], [1.15, 9.013, 8.632], [8.003, 2.727, 12.315], [6.307, 6.533, 9.59], [2.187, 6.271, 8.125], [2.727, 5.032, 12.745], [5.75, 4.876, 13.764], [5.723, 0.973, 8.412], [9.414, 8.385, 9.984], [2.784, 10.362, 10.447], [6.803, 7.678, 8.484], [1.872, 5.429, 5.658], [10.202, 9.527, 9.116], [5.679, 7.827, 7.315], [2.446, 1.76, 12.169], [5.149, 3.364, 6.385], [10.038, 2.383, 5.991], [9.385, 9.998, 7.835], [8.171, 4.303, 7.813], [5.798, 0.552, 6.83], [4.026, 2.114, 10.107], [9.48, 3.697, 8.561], [8.848, 3.365, 5.451], [10.408, 1.016, 12.747], [4.233, 8.568, 7.12], [8.006, 8.736, 10.744], [9.138, 3.049, 9.973], [7.244, 10.468, 6.45], [8.555, 5.945, 5.681], [9.135, 7.288, 6.4], [2.277, 7.215, 16.074], [5.319, 2.346, 9.188], [8.223, 7.359, 7.759], [0.26, 7.228, 6.578], [1.817, 6.752, 6.613], [8.934, 8.699, 5.598], [10.052, 10.307, 11.769], [1.036, 1.42, 24.113], [5.21, 5.007, 20.433], [3.63, 3.171, 23.028], [0.002, 8.369, 20.41], [8.878, 6.67, 23.004], [6.561, 5.259, 18.826], [2.514, 4.919, 22.732], [6.391, 6.835, 20.744], [7.759, 4.921, 22.72], [2.669, 3.226, 19.065], [5.001, 3.175, 24.501], [7.443, 10.165, 24.538], [6.295, 1.419, 24.124], [9.176, 10.144, 20.889], [3.631, 6.672, 23.025], [7.352, 1.718, 16.628], [8.876, 10.17, 23.004], [2.187, 3.168, 24.549], [8.419, 2.077, 15.045], [1.141, 6.64, 20.747], [3.623, 8.348, 19.133], [6.295, 4.92, 24.121], [10.245, 3.17, 24.48], [1.04, 4.918, 24.115], [5.663, 0.926, 15.693], [6.427, 10.189, 20.528], [5.506, 8.488, 15.447], [5.04, 1.427, 22.542], [5.041, 8.421, 22.541], [7.444, 6.671, 24.536], [2.186, 6.671, 24.541], [3.95, 10.237, 20.876], [7.76, 8.42, 22.717], [10.287, 1.424, 22.523], [7.094, 1.578, 18.927], [9.152, 3.096, 20.573], [10.288, 8.424, 22.525], [3.781, 10.054, 17.233], [4.131, 1.533, 19.006], [6.297, 8.418, 24.12], [7.792, 6.817, 19.321], [7.443, 3.172, 24.538], [1.039, 8.422, 24.112], [3.871, 6.628, 20.927], [3.628, 10.174, 23.024], [4.999, 10.174, 24.496], [9.59, 0.769, 18.632], [2.185, 10.171, 24.545], [2.923, 10.337, 19.116], [3.965, 3.242, 20.877], [5.482, 1.561, 20.456], [6.374, 8.465, 18.603], [10.246, 6.672, 24.479], [5.0, 6.672, 24.501], [1.183, 3.084, 20.54], [5.191, 8.482, 20.429], [1.086, 7.902, 18.541], [2.551, 6.56, 19.323], [1.348, 4.914, 18.842], [10.481, 4.792, 20.364], [8.877, 3.171, 23.005], [0.065, 1.304, 20.313], [2.512, 1.423, 22.73], [10.288, 4.919, 22.527], [1.471, 2.12, 14.543], [2.515, 8.424, 22.731], [5.038, 4.925, 22.542], [1.239, 9.985, 20.377], [10.244, 10.176, 24.478], [7.759, 1.42, 22.726], [9.8, 6.754, 16.186], [7.949, 10.142, 19.118], [3.773, 2.642, 15.282], [9.099, 6.705, 20.895], [6.74, 1.202, 13.233], [2.106, 7.558, 13.418], [5.507, 3.261, 13.718], [9.002, 5.149, 18.923], [6.473, 3.378, 17.271], [7.469, 10.218, 17.071], [5.545, 9.6, 16.745], [4.408, 5.286, 14.737], [2.604, 6.02, 14.466], [8.99, 3.04, 17.395], [7.173, 5.202, 14.467], [2.532, 2.952, 17.044], [9.051, 8.388, 18.916], [9.108, 4.572, 15.229], [4.811, 0.612, 12.167], [0.393, 1.504, 16.667], [0.636, 7.906, 16.678], [3.858, 4.986, 18.925], [6.489, 3.375, 20.48], [7.668, 3.625, 18.818], [0.412, 9.669, 16.242], [1.558, 1.357, 18.766]]}, "structure_after_r2SCAN": {"cell_angstrom": [10.5, 10.5, 30.0], "elements": "O O O O O Si Si O O O O O O O Si O O Si O O O Si Si Si Si O O Si O O O Si O Si O O O O O O O Si O O O Si O Si O O Si Si O O Si O Si O O Si Si O O O Si O Si O O Si O Si Hf Hf Hf Hf Hf O O O O Hf O O Hf O Hf Hf Hf O O O O Hf O Hf O O O O O O O O O O O O O O O Hf Hf O Hf O Hf O O O Hf O Hf O O O O Hf O Hf O Hf Hf Hf O O O O O O O O O Hf La O La O O O O O Nb O Nb O O O O La O La Nb O O Nb O O", "tags": "111011110011111000011110100010110000011011011000010000010010110001100001212121212122212122111222111222212211211212212212111122111111212212212211111111111111111111111111", "positions_angstrom": [[0.525, 6.353, 11.75], [2.295, 8.017, 10.842], [2.055, 4.668, 10.265], [6.349, 4.383, 5.933], [6.997, 8.985, 9.482], [1.242, 7.795, 12.057], [1.406, 4.959, 11.727], [5.539, 5.779, 12.207], [3.03, 7.819, 6.285], [0.044, 4.913, 8.663], [10.375, 0.238, 10.196], [0.525, 3.698, 12.248], [8.372, 10.05, 11.722], [7.782, 5.018, 11.075], [3.511, 1.096, 11.123], [4.617, 9.996, 6.454], [5.6, 1.878, 5.939], [1.66, 4.864, 8.72], [2.139, 3.711, 7.687], [0.862, 5.246, 14.869], [7.454, 7.563, 11.675], [7.854, 3.413, 10.899], [2.492, 9.054, 9.596], [7.954, 4.515, 6.197], [6.7, 6.202, 11.138], [3.749, 8.804, 8.634], [10.024, 2.492, 7.619], [2.183, 3.877, 6.066], [6.542, 2.845, 10.119], [4.959, 3.397, 8.012], [0.249, 9.058, 12.248], [1.103, 2.273, 12.812], [3.728, 3.622, 5.637], [8.817, 10.15, 6.333], [9.662, 0.844, 5.602], [1.021, 2.878, 5.471], [1.15, 9.013, 8.632], [7.98, 2.683, 12.286], [6.304, 6.535, 9.575], [2.187, 6.271, 8.125], [2.592, 5.217, 12.796], [5.567, 5.014, 13.691], [5.723, 0.973, 8.412], [9.422, 8.39, 9.991], [2.71, 10.474, 10.281], [6.803, 7.678, 8.484], [1.872, 5.429, 5.658], [10.202, 9.527, 9.116], [5.679, 7.827, 7.315], [2.355, 1.867, 11.932], [5.149, 3.364, 6.385], [10.038, 2.383, 5.991], [9.385, 9.998, 7.835], [8.171, 4.303, 7.813], [5.798, 0.552, 6.83], [4.036, 2.191, 10.062], [9.48, 3.697, 8.561], [8.848, 3.365, 5.451], [10.418, 1.137, 12.697], [4.233, 8.568, 7.12], [8.013, 8.748, 10.74], [9.151, 3.085, 9.989], [7.244, 10.468, 6.45], [8.555, 5.945, 5.681], [9.135, 7.288, 6.4], [2.161, 7.309, 16.233], [5.341, 2.355, 9.173], [8.223, 7.359, 7.759], [0.26, 7.228, 6.578], [1.817, 6.752, 6.613], [8.934, 8.699, 5.598], [10.02, 10.419, 11.743], [0.582, 1.937, 23.696], [4.737, 5.497, 20.024], [3.176, 3.687, 22.611], [-0.391, 8.859, 20.007], [8.424, 7.187, 22.588], [6.085, 5.712, 18.404], [2.06, 5.436, 22.315], [5.933, 7.293, 20.374], [7.305, 5.438, 22.303], [2.189, 3.748, 18.705], [4.547, 3.691, 24.084], [6.989, 10.681, 24.121], [5.841, 1.935, 23.707], [8.771, 10.699, 20.494], [3.177, 7.189, 22.608], [7.368, 1.962, 16.477], [8.422, 10.687, 22.587], [1.733, 3.684, 24.132], [8.574, 2.053, 14.991], [0.723, 7.159, 20.246], [3.166, 8.884, 18.679], [5.842, 5.437, 23.704], [9.791, 3.686, 24.063], [0.586, 5.434, 23.698], [5.66, 1.186, 15.414], [5.944, 10.61, 20.206], [5.214, 8.846, 15.132], [4.586, 1.943, 22.125], [4.587, 8.937, 22.124], [6.99, 7.187, 24.118], [1.732, 7.187, 24.124], [3.48, 10.762, 20.444], [7.306, 8.936, 22.3], [9.833, 1.94, 22.106], [6.684, 1.994, 18.703], [8.642, 3.651, 20.097], [9.834, 8.941, 22.108], [3.527, 10.661, 16.822], [3.712, 2.066, 18.582], [5.843, 8.934, 23.702], [7.324, 7.286, 18.954], [6.99, 3.688, 24.12], [0.585, 8.938, 23.695], [3.399, 7.146, 20.468], [3.175, 10.69, 22.607], [4.546, 10.69, 24.079], [9.058, 1.279, 18.134], [1.731, 10.688, 24.128], [2.503, 10.864, 18.675], [3.479, 3.75, 20.472], [5.037, 2.026, 20.061], [5.902, 8.877, 18.259], [9.792, 7.188, 24.062], [4.546, 7.188, 24.084], [0.661, 3.604, 20.134], [4.692, 8.934, 20.032], [0.619, 8.485, 18.092], [2.127, 7.062, 18.752], [0.862, 5.423, 18.399], [10.008, 5.346, 19.916], [8.423, 3.688, 22.588], [-0.406, 1.82, 19.829], [2.058, 1.939, 22.313], [9.834, 5.435, 22.11], [1.632, 2.354, 14.326], [2.061, 8.941, 22.314], [4.584, 5.442, 22.125], [0.786, 10.502, 19.917], [9.79, 10.693, 24.061], [7.305, 1.936, 22.309], [9.591, 7.49, 15.679], [7.499, 10.561, 18.867], [3.878, 2.843, 15.445], [8.667, 7.136, 20.495], [6.563, 1.254, 13.096], [1.916, 7.685, 13.557], [5.376, 3.402, 13.619], [8.544, 5.706, 18.413], [6.129, 3.585, 16.909], [7.193, 10.459, 16.839], [5.267, 9.95, 16.438], [4.258, 5.411, 14.712], [2.406, 6.098, 14.529], [8.616, 3.594, 17.125], [6.956, 5.432, 14.414], [2.19, 3.52, 16.724], [8.596, 8.843, 18.629], [8.902, 5.273, 15.335], [4.684, 0.57, 12.062], [0.212, 1.977, 16.107], [0.563, 8.406, 16.216], [3.41, 5.473, 18.505], [6.004, 3.87, 20.102], [7.207, 4.097, 18.451], [0.574, 10.153, 15.755], [1.108, 1.876, 18.367]]}, "run_times": ["melt and quench of 2 cells with the learned potential PET-MAD, 64 runs (168 atoms): 2,417 to 5,120 s each on 4 vCPUs (AMD EPYC, Intel Xeon).", "r²SCAN relaxation, 127 runs (168 atoms): 125 to 1,059 s each on 16 vCPUs (AMD EPYC, Intel Xeon).", "HSE06 single point, 4 runs (168 atoms): 414 to 1,059 s each on 16 vCPUs (AMD EPYC, Intel Xeon)."]}